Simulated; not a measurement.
{"formula": "MgIrB4", "space_group": "Pbam", "property": "Bader charges", "method": {"name": "r²SCAN, with Bader's analysis of the density", "program": "our DFT code", "known_error": "In our tests on over 100 crystals, our DFT code's and VASP's mean charges of an element differed by 0.01 e in the median, and by about 0.3 e at most, in perchlorates, where our DFT code's match a calculation with all the electrons."}, "notes": ["Sites are numbered by element in the order of the structure's list, and are given only where an element's atoms differ by 0.05 e or more.", "A Bader charge is not an oxidation state: in a salt it's usually smaller, and in an alloy it also counts how the atoms share the space.", "Our own script averages the atoms' charges, and gives any maximum of the density on a bond between two like atoms of a non-metal or metalloid to those atoms.", "Electrons between the atoms, as in an electride, count as an atom's unless the density has a maximum there.", "The values leave out spin–orbit coupling."], "values": {"mean_charges_e": {"Mg": 1.73, "Ir": -0.41, "B": -0.33}, "charges_of_unlike_sites_e": {"B1": -0.33, "B2": -0.42, "B3": -0.3, "B4": -0.27}, "mean_basin_volumes_Å3": {"Mg": 5.2, "Ir": 16.8, "B": 8.7}}, "structure": {"cell": {"a": 5.869, "b": 11.279, "c": 3.438}, "sites": [["Mg", "4g", 0.1285, 0.1505, 0], ["Ir", "4g", 0.1506, 0.4031, 0], ["B", "4h", 0.0202, 0.6943, 0.5], ["B", "4h", 0.1143, 0.5497, 0.5], ["B", "4h", 0.1335, 0.9729, 0.5], ["B", "4h", 0.1994, 0.8134, 0.5]], "relaxed_in": "r²SCAN", "starting_structure": "a calculated one from the Alexandria database"}, "ground_state": {"method": "r²SCAN", "program": "our DFT code", "energy_above_hull_meV_per_atom": 58, "magnetic_order": "none"}, "run_times": {"this_property": ["Our DFT code, r²SCAN single point with Bader charges (24 atoms, 360 k-points): 19 s on 16 vCPUs (AMD EPYC)."]}}